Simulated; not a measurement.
{"formula": "CoBi3", "space_group": "P2_1/c", "property": "surface energy and work function", "of": {"face": "(0 1 0)", "termination": "Bi, with 2 Bi at 0.89 Å beneath it as cut"}, "method": {"name": "r²SCAN+rVV10 on a slab", "program": "dft", "known_error": "In our r²SCAN tests on four faces of Fe and Ni, work functions were 0.25 to 1.0 eV too low, and Fe's mean surface energy matched measurement; other magnets' are untested."}, "notes": ["The slab was started in the crystal's magnetic order, and no other was tried at the face.", "The surface stress is rough: in our test on one face of a metal, it went from 0.8 to 1.9 N/m with the mesh and the thickness.", "Layers, chains or molecules can stay where the learned potential left them, with forces under the limit, so the outer atoms' moves are unsure.", "The moments are sizes, for each element's outermost atoms, however deep those lie. Each is within a sphere whose radius is about 0.4 of its atom's shortest bond, so a change in that bond at the face changes the value by that alone.", "The cut breaks no bond between nearest neighbours.", "The slab is bare and stoichiometric. A learned potential (PET-OMat) chose its cut and starting positions, from which r²SCAN+rVV10 relaxed it. A reconstruction may have been missed, and no other thickness was tried.", "The values leave out spin–orbit coupling.", "The remaining notes are on the crystal's structure and ground state.", "r²SCAN puts the magnetic metals Cr, Fe and Co too low in energy beside many of their compounds, so one that has been made can seem unstable, most of all where that element is among its competing phases.", "r²SCAN+rVV10 can give a metal moments that are too large, or that the real one lacks, and can choose the wrong order."], "values": {"surface_energy_J_per_m2": 0.3, "work_function_eV": 3.99, "tensile_surface_stress_averaged_over_directions_N_per_m": 0.6, "outer_atoms_move_out_from_slab_middle_A": {"Bi": 0.07}, "moment_within_spheres_of_topmost_atoms_μB": {"Co": 0.63}, "their_moment_within_spheres_in_the_crystal_μB": {"Co": 0.63}}, "structure": {"cell": {"a": 4.038, "b": 11.816, "c": 8.839, "beta": 94.97}, "sites": [["Co", "4e", 0.2347, 0.0223, 0.4116], ["Bi", "4e", 0.1738, 0.0971, 0.1273], ["Bi", "4e", 0.2598, 0.673, 0.0831], ["Bi", "4e", 0.2878, 0.0981, 0.7053]], "relaxed_in": "r²SCAN+rVV10", "starting_structure": "a calculated one from the Materials Project", "slab": {"atoms": 32, "thickness_A": 11.8, "surface_cell": {"a": 8.08, "b": 8.84, "gamma": 95.0}}}, "ground_state": {"method": "r²SCAN+rVV10", "program": "dft", "energy_above_hull_meV_per_atom": 133, "magnetic_order": "antiferromagnetic"}, "notes_on_the_results": {"notes": ["The remaining notes are on the crystal's structure and ground state.", "The crystal's relaxation began in space group Pnma with 16 atoms in the primitive cell, and didn't keep that symmetry.", "Another structure of this formula, one built by analogy with a form of CoSb₃, in space group Im-3, lies 12 meV per atom below the crystal."]}, "run_times": {"this_property": ["The learned potential PET-OMat, first guess at the structure, which DFT may not use (32 atoms): 9 s on 4 vCPUs (AMD EPYC).", "The learned potential PET-OMat, screening and relaxations of candidate slabs, 3 runs (at most 96 atoms): from 52 s (1 face) to 4.3 min (10 faces) on 16 vCPUs, summing to 6.0 min.", "r²SCAN+rVV10 relaxation in a fixed cell, 3 runs (spin-polarised, cell with vacuum): from 2.0 min (32 atoms, 25 k-points, 5 steps) to 6.0 min (64 atoms, 15 k-points, 6 steps) on 16 vCPUs (AMD EPYC), summing to 14 min.", "r²SCAN+rVV10 single point, 6 runs (spin-polarised): from 2.5 min (32 atoms, 280 k-points) to 8.6 min (64 atoms, 35 k-points, cell with vacuum) on 16 vCPUs (AMD EPYC), summing to 28 min.", "Together these used 13 vCPU-hours.", "These runs were for 3 cuts of its faces together."]}}